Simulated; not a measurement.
{"formula": "SrRhAsF", "space_group": "P4/nmm", "property": "Bader charges", "method": {"name": "r²SCAN, with Bader's analysis of the density", "program": "our DFT code", "known_error": "In our tests on over 100 crystals, our DFT code's and VASP's mean charges of an element differed by 0.01 e in the median, and by about 0.3 e at most, in perchlorates, where our DFT code's match a calculation with all the electrons."}, "notes": ["A Bader charge is not an oxidation state: in a salt it's usually smaller, and in an alloy it also counts how the atoms share the space.", "Our own script averages the atoms' charges, and gives any maximum of the density on a bond between two like atoms of a non-metal or metalloid to those atoms.", "Electrons between the atoms, as in an electride, count as an atom's unless the density has a maximum there."], "caution": "The crystal's structure or ground state is in some doubt; see the notes after the results.", "structure": {"origin_choice": 2, "cell": {"a": 4.14, "c": 8.591}, "sites": [["Sr", "2c", 0.25, 0.25, 0.34], ["Rh", "2a", 0.75, 0.25, 0], ["As", "2c", 0.25, 0.25, 0.8482], ["F", "2b", 0.75, 0.25, 0.5]], "relaxed_in": "r²SCAN", "starting_structure": "a calculated one from the Alexandria database"}, "values": {"mean_charges_e": {"Sr": 1.6, "Rh": -0.31, "As": -0.42, "F": -0.87}, "mean_basin_volumes_Å3": {"Sr": 17.2, "Rh": 18.7, "As": 23.4, "F": 14.3}}, "ground_state": {"method": "r²SCAN", "program": "our DFT code", "energy_above_hull_meV_per_atom": 0, "magnetic_order": "ferromagnetic", "kind_of_order_is_decided_in_this_method": false}, "notes_on_the_results": {"notes": ["The remaining notes are on the crystal's structure and ground state.", "The magnetic order is undecided, since the lowest states are too close to rank with confidence. DFT often gives a metal weak moments that the real one lacks, so this one's may not be real."]}, "run_times": {"this_property": ["Our DFT code, r²SCAN single point with Bader charges (8 atoms, 576 k-points, spin-polarised): 60 s on 4 vCPUs (AMD EPYC)."]}}